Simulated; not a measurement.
{"formula": "K2AgCl3F", "space_group": "Immm", "property": "electric field gradients and quadrupole couplings", "method": {"name": "r²SCAN+rVV10", "program": "dft", "known_error": "In our tests on 74 crystals, 83 quadrupole couplings of various elements lay typically 10% from the measured ones, and within 25% four times in five, though small ones can be far off."}, "notes": ["The gradients are for atoms at rest. Vzz is the tensor's principal value of largest size. A coupling is the size of eQVzz/h, for the isotope's tabulated quadrupole moment Q (Stone, IAEA, INDC(NDS)-0833, 2021). A site's number counts its element's sites in the structure's order."], "caution": "Some of these results are doubtful; see the notes after them.", "values": {"sites": {"K": {"Vzz_1e21_V_per_m2": -0.23, "asymmetry": 0.62, "isotope": "39K", "quadrupole_coupling_size_MHz": 0.338, "highest_NQR_line_MHz": 0.179}, "Ag": {"Vzz_1e21_V_per_m2": 6.98, "asymmetry": 0.66}, "Cl1": {"Vzz_1e21_V_per_m2": 20.2, "asymmetry": 0.02, "Vzz_axis": "along b (towards a neighbouring Ag)", "isotope": "35Cl", "quadrupole_coupling_size_MHz": 39.9, "highest_NQR_line_MHz": 20.0}, "Cl2": {"Vzz_1e21_V_per_m2": 8.19, "asymmetry": 0.15, "Vzz_axis": "along c (towards a neighbouring Ag)", "isotope": "35Cl", "quadrupole_coupling_size_MHz": 16.2, "highest_NQR_line_MHz": 8.12}, "F": {"Vzz_1e21_V_per_m2": 17.0, "asymmetry": 0.03}}}, "structure": {"cell": {"a": 4.332, "b": 4.887, "c": 16.011}, "sites": [["K", "4i", 0, 0, 0.3579], ["Ag", "2a", 0, 0, 0], ["Cl", "2d", 0.5, 0, 0.5], ["Cl", "4i", 0, 0, 0.1646], ["F", "2b", 0, 0.5, 0.5]], "relaxed_in": "r²SCAN+rVV10", "starting_structure": "a calculated one from the Alexandria database"}, "ground_state": {"method": "r²SCAN+rVV10", "program": "dft", "energy_above_hull_meV_per_atom": 39, "magnetic_order": "none"}, "notes_on_the_results": {"notes": ["By Löwdin's projections, Cl1's p orbital along the axis of Vzz holds 1.65 electrons, and the two across it 1.96 each on average; Cl2's p orbital along the axis of Vzz holds 1.81 electrons, and the two across it 1.95 each on average. These counts move charge from anions to cations, so they compare only between sites with like neighbours, and to about 0.03 electron. In our tests such counts followed large changes of a gradient, but not always those of about 10%.", "At K, Ag and F, a coarser mesh of k-points may change the gradient by up to a quarter, or by 0.04 × 10²¹ V/m² where it is small.", "The remaining notes are on the crystal's structure and ground state.", "By the formula's charges, there are holes on its Ag or its anions, which r²SCAN+rVV10 may spread too far. So the real crystal may have moments or a gap, as most other salts with such holes do in our calculations."]}, "run_times": {"this_property": ["r²SCAN+rVV10 single point with electric field gradients, 2 runs (7 atoms): 19 s (1,125 k-points) and 29 s (2,688 k-points) on 16 vCPUs (Intel Xeon).", "r²SCAN+rVV10 single point (7 atoms, 576 k-points): 35 s on 4 vCPUs (Intel Xeon).", "Together these used 15 vCPU-minutes."]}}